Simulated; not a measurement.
{"title": "Cl(g) + H* → HCl(g), at a surface Si atom on H-covered 4H-SiC(11-20)", "sort": "abstraction by a radical", "process": "epitaxy on 4H-SiC from the vapour, or its doping, pretreatment or contamination", "equation": "Cl(g) + H* → HCl(g)", "surface": "H-covered 4H-SiC(11-20): the unreconstructed a-plane. Each dangling bond bears H. The site is a surface Si atom. In the equation, * marks a group on the surface.", "molecules": ["atomic chlorine"], "series": [{"series": "abstraction by a radical, as the reaction changes (crystal: 4H-SiC; face: (11-20); cover of the other sites: H; at a surface Si atom)", "what_changes": "the reaction", "here": "Cl(g) + H* → HCl(g)"}, {"series": "abstraction by a radical, as the face changes (reaction: Cl(g) + H* → HCl(g); crystal: 4H-SiC; cover of the other sites: H)", "what_changes": "the face", "here": "(11-20), at a surface Si atom"}], "method": {"slab": "The slab has 5 atomic layers, and was built at the bulk's r²SCAN+rVV10 lattice constants. Its lowest layer is held, as is the underside's ending of H. The top's reconstruction and cover were chosen, and weren't tested against others. For this record DFT relaxed all but the 32 held atoms of the slab's 112 (Si₄₀C₄₀H₃₂), in a periodic cell of 10.65 by 10.07 Å at 90° (1.07 nm²) that is 22.5 Å high.", "dft": "Plane-wave PAW DFT in our DFT code, with a cutoff of 510 eV (around which the plane waves fade out), a 2×2 mesh of k-points shifted from Γ by 0.5 and 0.5 of a step, Gaussian smearing of 0.02 eV and a dipole correction. Each gas is one molecule in a box, at the same cutoff. Structures were converged on r²SCAN+rVV10's own forces, to 0.03 eV/Å unless a doubt says otherwise, by our optimiser, in which a learned potential only chooses the next point. Each energy is then a single point with a search for lower electronic states, magnetic ones included. The values in HSE06-D3(BJ), rev-vdW-DF2 and RPBE are such single points on r²SCAN+rVV10's structures, and not those methods' own minima or saddles. RPBE has no dispersion term, so can put a state that dispersion binds, as it does a large adsorbed molecule, far too high.", "search": "Paths were searched with the potential PET-MAD (PET-MAD-S 1.6, learned from r²SCAN without spin), with D3(BJ) added. From 1 choice of reacting atoms it relaxed 284 poses with the bonds half made, tried to climb from 2 of them to saddles, and drove the bonds from 30 other starts, and found 31 paths, repeats included. 4 of the lowest paths were then tried in DFT. The record gives one that runs downhill from the gas if there is one, and otherwise the lowest, preferring those without side reactions. Each saddle has a negative curvature in DFT, and was followed down on both sides. A lower path, or another reaction altogether, may exist. Any barrier between the gas and the path's start wasn't searched for in DFT.", "clusters": "A value “on a cluster” is the slab's in HSE06-D3(BJ), plus the named method's less HSE06-D3(BJ)'s on C6H22ClSi6, which is cut from each structure around the reacting atoms, with H on its 17 cut bonds. A gas is its own cluster. Those runs are our DFT code's, all-electron and scalar-relativistic, with the functionals in x2c-TZVPPall with added diffuse functions, and with no counterpoise correction. Whatever the cluster leaves out, such as most of a molecule's binding by dispersion, stays the hybrid's. As a test of the cut, the change from r²SCAN+rVV10 to HSE06-D3(BJ) in the barrier differs by 0.02 eV between cluster and slab, or 5% of that value.", "zero_point_terms": "They are harmonic, from the vibrations of 8 atoms at and around the reacting bonds, with all the others held. Each is for r²SCAN+rVV10's own states, and needn't suit a method whose value is between others.", "warnings": "The optimiser's points go through the program's interface for dynamics, which can warn of a trajectory's energy whenever the search jumps to an unrelated structure. A real change of electronic state at a given structure shows against its single point, and is then listed as a doubt."}, "known_errors": ["This sort of step missed our check against measurements. Against 3 measured activation energies for an H atom to take hydrogen from silicon or diamond, with zero-point terms added and the lowest of our mechanisms for each, r²SCAN+rVV10 was off by 0.15 eV on average (131% of their mean size), and too low in each. Most of that error is diamond's, as silicon has almost no barrier.", "In 94 random steps of this kind, a second search with two to four times the tries found a path more than 0.1 eV lower, or one with no barrier, in 6, where barriers averaged 1.0 eV. Six slower ones hadn't ended, and neither search can find a mechanism that wasn't among its routes.", "On our structures, mostly of non-metals, VASP's single points repeated 133 of r²SCAN+rVV10's barriers to 0.008 eV on average (1% of their mean size), and 159 reaction energies to 0.012 eV (1%). A finer k-mesh moved such values by under 0.01 eV on average (under 1%), and by 0.17 eV at most.", "Energies are electronic ones, extrapolated to no smearing, with no zero-point, thermal or entropy terms and no spin–orbit coupling. They hold for this slab and coverage, and the slab's size wasn't varied for this case."], "doubts": ["Some of these results are doubtful; see the notes after them."], "reacting_bonds": {"site_and_mechanism": "the radical bonds to the H atom", "bonds_to_form": ["Cl113–H111"], "bonds_to_break": ["Si9–H111"]}, "outcome": "One saddle was found on the path.", "values": [{"quantity": "barrier, with further reactions", "definition": "The energy of the saddle less that of the path's start. It isn't that of the equation as written, since other bonds have changed too (in the path's start, Si9–C23 parted).", "eV": {"r²SCAN+rVV10": 0.44, "HSE06-D3(BJ)": 0.43, "rev-vdW-DF2": 0.29, "RPBE": 0.41, "ωB97M-V on a cluster": 0.64}, "agreement": "The slab's 3 methods with dispersion span 0.15 eV, or 34% of r²SCAN+rVV10's value.", "zero_point_term_to_add_eV": {"r²SCAN+rVV10": -0.07}}, {"quantity": "saddle's energy from the gas", "definition": "The energy of the saddle less that of the reactants apart. It's negative where the saddle lies below the gas's level.", "eV": {"r²SCAN+rVV10": -0.58, "HSE06-D3(BJ)": -0.43, "rev-vdW-DF2": -0.66, "RPBE": -0.22, "ωB97M-V on a cluster": -0.16}, "agreement": "The slab's 3 methods with dispersion agree on the sign, and span 0.23 eV, or 40% of r²SCAN+rVV10's value. RPBE, without dispersion, has the same sign as r²SCAN+rVV10.", "zero_point_term_to_add_eV": {"r²SCAN+rVV10": -0.05}}, {"quantity": "reverse barrier", "definition": "The energy of the saddle less that of the path's end.", "eV": {"r²SCAN+rVV10": 0.54, "HSE06-D3(BJ)": 0.63, "rev-vdW-DF2": 0.5, "RPBE": 0.67, "ωB97M-V on a cluster": 0.59}, "agreement": "The slab's 3 methods with dispersion span 0.13 eV, or 24% of r²SCAN+rVV10's value.", "zero_point_term_to_add_eV": {"r²SCAN+rVV10": 0.01}}, {"quantity": "largest rise, with further reactions", "definition": "Each method's own largest rise from one state to a later one, between the reactants and the products, among the states that it calculated. In r²SCAN+rVV10 it's from the path's start to the saddle. It isn't that of the equation as written, since other bonds have changed too (in the path's start, Si9–C23 parted).", "eV": {"r²SCAN+rVV10": 0.44, "HSE06-D3(BJ)": 0.45, "rev-vdW-DF2": 0.43, "RPBE": 0.41, "ωB97M-V on a cluster": 0.64}, "agreement": "The slab's 3 methods with dispersion span 0.02 eV, or 5% of r²SCAN+rVV10's value.", "zero_point_term_to_add_eV": {"r²SCAN+rVV10": -0.07}}, {"quantity": "reaction energy", "definition": "The energy of the products apart less that of the reactants apart. It's negative where the step releases energy. The surface after was relaxed from this path's end, and may not be in its lowest form.", "eV": {"r²SCAN+rVV10": -0.7, "HSE06-D3(BJ)": -0.61, "rev-vdW-DF2": -0.73, "RPBE": -0.79, "ωB97M-V on a cluster": -0.45}, "agreement": "The slab's 3 methods with dispersion agree on the sign, and span 0.12 eV, or 17% of r²SCAN+rVV10's value. RPBE, without dispersion, has the same sign as r²SCAN+rVV10.", "zero_point_term_to_add_eV": {"r²SCAN+rVV10": -0.06}}, {"quantity": "reaction energy before anything leaves", "definition": "The energy of the path's end less that of the reactants apart.", "eV": {"r²SCAN+rVV10": -1.12, "HSE06-D3(BJ)": -1.06, "rev-vdW-DF2": -1.16, "RPBE": -0.89, "ωB97M-V on a cluster": -0.75}, "agreement": "The slab's 3 methods with dispersion agree on the sign, and span 0.10 eV, or 9% of r²SCAN+rVV10's value. RPBE, without dispersion, has the same sign as r²SCAN+rVV10.", "zero_point_term_to_add_eV": {"r²SCAN+rVV10": -0.06}}, {"quantity": "desorption energy of what leaves", "definition": "The energy of the products apart less that of the path's end. It includes the surface's relaxation afterwards, and no barrier to it was searched for.", "eV": {"r²SCAN+rVV10": 0.42, "HSE06-D3(BJ)": 0.45, "rev-vdW-DF2": 0.43, "RPBE": 0.1, "ωB97M-V on a cluster": 0.3}, "agreement": "The slab's 3 methods with dispersion agree on the sign, and span 0.03 eV, or 7% of r²SCAN+rVV10's value. RPBE, without dispersion, has the same sign as r²SCAN+rVV10.", "zero_point_term_to_add_eV": {"r²SCAN+rVV10": 0.0}}], "rate_constants": {"about": "log₁₀ of rates in s⁻¹ over one saddle at one site, by harmonic transition-state theory. Each takes its method's energies, and r²SCAN+rVV10's quantum vibrations of the atoms that the zero-point terms cover, with those under 50 cm⁻¹ raised to that. The spread is that of the methods with dispersion. It isn't the whole error, since tunnelling, other paths, anharmonic motion and the other atoms' entropy are left out. None is given where a barrier is too low for the theory, or from a molecule that the method binds by under 3kT. They haven't been checked against measurements, and aren't rates of growth or etching.", "tables": [{"of": "Backwards from the path's end over the saddle. The molecule can desorb instead, so this doesn't rank gases by how readily they react.", "rates": [{"celsius": 1100, "log10_per_second": {"r²SCAN+rVV10": 10.2, "HSE06-D3(BJ)": 9.9, "rev-vdW-DF2": 10.4, "RPBE": null, "ωB97M-V on a cluster": null}}, {"celsius": 1350, "log10_per_second": {"r²SCAN+rVV10": 10.5, "HSE06-D3(BJ)": 10.2, "rev-vdW-DF2": 10.7, "RPBE": null, "ωB97M-V on a cluster": null}}]}]}, "states": {"about": "All of these are r²SCAN+rVV10's, unless a key names another method. An atom's number is its place in the cell, and a bonded neighbour is any atom within about 1.3 times the sum of the covalent radii, which at a saddle can be a mere contact. Energies count from the surface before the step, with any arriving gas far away. An imaginary wavenumber is from DFT's curvature along a direction that the optimiser's model gave, so its size is a lower limit. Stiff vibrations are the harmonic ones above 1300 cm⁻¹, of the atoms around the reacting bonds alone. Atoms' moments are Hirshfeld's. A slab's gap and edges are those of the whole thin slab at its k-points, surface states and underside included, so they aren't the material's own. Those points omit Γ, so they can overstate even the slab's gap, and serve only to compare states. Where a molecule has no bound empty level, its LUMO is a state of its box. The dipole is the whole cell's, and is positive where its positive end is on top.", "in_order": [{"state": "the surface before the step", "is": "a minimum", "lengths_Å": {"Si9–H111": 1.49}, "stiff_vibrations_per_cm": [2159, 3021, 3039], "bonded_neighbours_Å": {"Si9": "H111 1.49, C8 1.87, C11 1.87, C23 1.88", "H111": "Si9 1.49"}, "bader_charges_e": {"Si9": 2.88, "H111": -0.71}, "gap_eV": {"r²SCAN+rVV10": 3.95, "HSE06-D3(BJ)": 4.53}, "band_edges_from_the_vacuum_eV": {"r²SCAN+rVV10": {"highest_filled": -5.6, "lowest_empty": -1.65}, "HSE06-D3(BJ)": {"highest_filled": -5.99, "lowest_empty": -1.46}}, "dipole_e_Å": 0.0}, {"state": "the arriving gas", "is": "an atom of Cl", "bonded_neighbours_Å": {"Cl113": "none"}, "bader_charges_e": {"Cl113": 0.0}, "moments_muB": {"molecule": 1.0, "Cl113": 1.0}}, {"state": "the path's start", "is": "a minimum", "energy_eV": -1.02, "lengths_Å": {"Cl113–H111": 2.75, "Si9–H111": 1.47}, "stiff_vibrations_per_cm": [2283, 2982, 3006], "bonded_neighbours_Å": {"Si9": "H111 1.47, C11 1.86, C8 1.87, Cl113 2.10", "H111": "Si9 1.47", "Cl113": "Si9 2.10"}, "bader_charges_e": {"Si9": 2.89, "H111": -0.7, "Cl113": -0.79}, "moments_muB": {"cell": 1.0, "C23": 0.54}, "gap_eV": {"r²SCAN+rVV10": 1.64, "HSE06-D3(BJ)": 2.29}, "dipole_e_Å": -0.29, "other_bonds_since_the_reactants": "Si9–Cl113 formed, and Si9–C23 parted"}, {"state": "the saddle", "is": "a saddle", "energy_eV": -0.58, "lengths_Å": {"Cl113–H111": 2.25, "Si9–H111": 1.54}, "angles_deg": {"Si9–H111–Cl113": 73}, "imaginary_wavenumber_per_cm": 251, "stiff_vibrations_per_cm": [1823, 3024, 3044], "bonded_neighbours_Å": {"Si9": "H111 1.54, C8 1.86, C11 1.86, C23 2.06, Cl113 2.32", "H111": "Si9 1.54", "Cl113": "Si9 2.32"}, "bader_charges_e": {"Si9": 2.81, "H111": -0.45, "Cl113": -0.6}, "moments_muB": {"cell": 1.0, "Cl113": 0.29, "C23": 0.22, "H111": 0.18}, "gap_eV": {"r²SCAN+rVV10": 0.9, "HSE06-D3(BJ)": 1.49}, "dipole_e_Å": -0.36}, {"state": "the path's end", "is": "a minimum", "energy_eV": -1.12, "lengths_Å": {"Cl113–H111": 1.41, "Si9–H111": 1.96}, "stiff_vibrations_per_cm": [1395, 3029, 3034], "bonded_neighbours_Å": {"Si9": "C8 1.86, C11 1.86, C23 1.86", "H111": "Cl113 1.41", "Cl113": "H111 1.41"}, "bader_charges_e": {"Si9": 2.33, "H111": 0.14, "Cl113": -0.41}, "moments_muB": {"cell": 1.0, "Si9": 0.37, "Cl113": 0.23, "H111": 0.11}, "gap_eV": {"r²SCAN+rVV10": 1.49, "HSE06-D3(BJ)": 2.0}, "dipole_e_Å": -0.37}, {"state": "the surface after the step", "is": "a minimum", "stiff_vibrations_per_cm": [3028, 3034], "bonded_neighbours_Å": {"Si9": "C8 1.87, C11 1.88, C23 1.88"}, "bader_charges_e": {"Si9": 2.15}, "moments_muB": {"cell": 1.0, "Si9": 0.6}, "gap_eV": {"r²SCAN+rVV10": 1.9, "HSE06-D3(BJ)": 2.34}, "band_edges_from_the_vacuum_eV": {"r²SCAN+rVV10": {"highest_filled": -4.56, "lowest_empty": -2.66}, "HSE06-D3(BJ)": {"highest_filled": -4.84, "lowest_empty": -2.5}}, "dipole_e_Å": -0.01}, {"state": "the leaving gas", "is": "a molecule of HCl", "lengths_Å": {"Cl113–H111": 1.28}, "stiff_vibrations_per_cm": [2971], "bonded_neighbours_Å": {"H111": "Cl113 1.28", "Cl113": "H111 1.28"}, "bader_charges_e": {"H111": 0.29, "Cl113": -0.29}, "homo_lumo_gap_eV": {"r²SCAN+rVV10": 7.77, "HSE06-D3(BJ)": 8.29}}]}, "structures": {"about": "Positions in Å of the reacting groups and the atoms that hold them, with the vacuum along +z. The slab is periodic in its plane, so two bonded atoms may be printed a cell apart. The minima and saddles are r²SCAN+rVV10's.", "the path's start": "C8 6.24 4.41 13.38; Si9 4.71 5.24 14.05; C11 4.48 6.96 13.40; C23 3.45 4.34 11.62; H111 3.51 4.38 14.09; Cl113 5.04 5.46 16.11", "the saddle": "C8 6.20 4.38 13.31; Si9 4.50 5.09 13.50; C11 4.45 6.94 13.31; C23 3.54 4.40 11.81; H111 3.32 4.29 14.07; Cl113 4.50 5.08 15.82", "the path's end": "C8 6.19 4.38 13.32; Si9 4.47 5.07 13.28; C11 4.46 6.93 13.32; C23 3.55 4.40 11.81; H111 3.67 4.55 15.00; Cl113 3.18 4.25 16.28"}, "notes_on_the_results": {"doubts": ["By the path's start, Si9–C23 parted too. The equation doesn't show that, and the energies include it.", "Another proposed path, which might be lower, came to nothing in DFT. It reacted in another way first.", "One of the potential's lowest adsorbed complexes reacted as DFT relaxed it, by this step or another, so there may be a way with no barrier, or a deeper well before the saddle."]}, "run_times": ["relaxations with the learned potential PET-MAD and D3(BJ) (112 atoms): 26 s on 8 vCPUs (AMD EPYC).", "search for the step's paths with the learned potential PET-MAD and D3(BJ), 2 runs (113 atoms): 2,631 to 3,222 s each on 16 vCPUs (AMD EPYC).", "r²SCAN+rVV10 relaxation in our DFT code, with the learned potential PET-MAD choosing the steps, 5 runs (111 to 113 atoms): 69 to 342 s each on 16 vCPUs (AMD EPYC, AMD EPYC 9755, Intel Xeon, Intel Xeon 6975P-C).", "r²SCAN+rVV10 single point in our DFT code, with a search for lower electronic states, 8 runs (111 to 113 atoms): 60 to 334 s each on 16 vCPUs (AMD EPYC, Intel Xeon, Intel Xeon 6975P-C).", "r²SCAN+rVV10 relaxation of a molecule in our DFT code, with the learned potential PET-MAD choosing the steps, 3 runs (1 to 2 atoms): 18 to 79 s each on 8 vCPUs (AMD EPYC, Intel Xeon).", "r²SCAN+rVV10 single point of a molecule in our DFT code, with a search for lower electronic states, 3 runs (1 to 2 atoms): 16 to 112 s each on 8 vCPUs (AMD EPYC, Intel Xeon).", "r²SCAN+rVV10 search for saddles and their ends in our DFT code, with the learned potential PET-MAD choosing the steps, 2 runs (113 atoms): 8,607 to 17,305 s each on 16 vCPUs (Intel Xeon, Intel Xeon 6975P-C).", "search for the lowest product with the learned potential PET-MAD and D3(BJ) (113 atoms): 136 s on 16 vCPUs (AMD EPYC).", "rev-vdW-DF2 single point of a molecule in our DFT code, with a search for lower electronic states, 3 runs (1 to 2 atoms): 16 to 89 s each on 8 vCPUs (AMD EPYC, Intel Xeon).", "RPBE single point of a molecule in our DFT code, with a search for lower electronic states, 3 runs (1 to 2 atoms): 7 to 29 s each on 8 vCPUs (AMD EPYC, Intel Xeon).", "HSE06-D3(BJ) single point of a molecule in our DFT code, with a search for lower electronic states, 3 runs (1 to 2 atoms): 12 to 28 s each on 8 vCPUs (AMD EPYC, Intel Xeon).", "ωB97M-V single point of a molecule in our DFT code, with a search for lower electronic states, 2 runs (1 to 2 atoms): 47 to 81 s each on 8 vCPUs (AMD EPYC, Intel Xeon).", "rev-vdW-DF2 single point in our DFT code, with a search for lower electronic states, 2 runs (111 to 112 atoms): 41 to 55 s each on 16 vCPUs (AMD EPYC, AMD EPYC 9R45).", "RPBE single point in our DFT code, with a search for lower electronic states, 2 runs (111 to 112 atoms): 38 to 110 s each on 16 vCPUs (Intel Xeon).", "HSE06-D3(BJ) single point in our DFT code, with a search for lower electronic states, 2 runs (111 to 112 atoms): 405 to 478 s each on 16 vCPUs (Intel Xeon).", "ωB97M-V single point in our DFT code, with a search for lower electronic states, 2 runs (111 to 112 atoms): 859 to 1,329 s each on 16 vCPUs (AMD EPYC, Intel Xeon).", "r²SCAN+rVV10 force constants by finite differences in our DFT code, 6 runs (111 to 113 atoms): 393 to 1,701 s each on 16 vCPUs (AMD EPYC, Intel Xeon).", "r²SCAN+rVV10 force constants by finite differences in our DFT code, 3 runs (1 to 2 atoms): 32 to 75 s each on 8 vCPUs (AMD EPYC, Intel Xeon).", "rev-vdW-DF2 single points on 4 structures in our DFT code, with a search for lower electronic states (113 atoms): 511 s on 16 vCPUs (Intel Xeon).", "RPBE single points on 4 structures in our DFT code, with a search for lower electronic states (113 atoms): 437 s on 16 vCPUs (AMD EPYC).", "HSE06-D3(BJ) single points on 4 structures in our DFT code, with a search for lower electronic states (113 atoms): 63 s on one H100.", "single points of a molecule or a capped cluster in HSE06-D3(BJ), ωB97M-V, r²SCAN+rVV10, in a triple-zeta basis, in our DFT code, 7 runs (1 to 35 atoms): 3 to 132 s each on 8 vCPUs (AMD EPYC, AMD EPYC 9755)."]}